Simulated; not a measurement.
{"material": "amorphous Fe₇₅B₂₀Ni₅", "nominal_atomic_percent": {"B": 20.0, "Fe": 75.0, "Ni": 5.0}, "how_its_cells_were_made": "The learned potential PET-OMat-S 1.0 cooled 4 melts of about 100 atoms (starting temperature 2500 to 2600 K) at 70 to 72 K/ps, with its pressure corrected to DFT's, to 45% of their starting temperature, and then to 300 K in a few ps. VASP, in r²SCAN at one k-point, with collinear spin from a ferromagnetic start, then relaxed each glass's atoms and volume at 0 K. So fast a quench leaves more disorder than a real glass has, and the composition may really crystallise or unmix.", "cell": "Number 4 of 4. One cell's values scatter about the glass's.", "atoms_in_the_cell": {"B": 20, "Fe": 75, "Ni": 5}, "structure": {"method": "A learned potential's quench, relaxed in r²SCAN by VASP.", "cubic_cell_side_angstrom": 10.186, "positions_angstrom": {"B": [[1.18, 9.0, 8.56], [9.29, 6.98, 9.33], [4.51, 4.63, 1.15], [7.88, 2.55, 4.97], [2.5, 6.91, 5.11], [10.18, 2.09, 0.35], [4.23, 8.4, 7.43], [0.86, 1.3, 7.16], [4.19, 8.39, 0.57], [0.37, 7.12, 1.8], [9.64, 2.73, 4.49], [9.73, 5.79, 6.51], [1.73, 4.41, 3.19], [3.78, 1.27, 9.18], [7.08, 8.41, 5.77], [8.18, 9.48, 6.67], [3.36, 4.33, 7.1], [0.79, 9.25, 5.07], [7.08, 4.14, 5.31], [4.83, 5.25, 7.82]], "Fe": [[2.26, 8.28, 1.65], [2.3, 8.48, 6.53], [7.89, 0.9, 7.94], [2.43, 4.26, 1.31], [2.33, 2.63, 8.17], [1.2, 4.72, 7.34], [8.94, 3.9, 6.2], [5.74, 4.96, 9.72], [7.21, 6.97, 9.14], [3.35, 6.44, 6.96], [0.37, 8.69, 3.06], [8.54, 7.39, 1.06], [1.8, 6.41, 3.16], [6.24, 10.18, 3.04], [0.37, 0.79, 3.99], [2.58, 8.73, 4.12], [4.35, 6.77, 4.19], [4.52, 9.51, 9.1], [4.93, 7.11, 9.08], [0.3, 8.55, 0.24], [6.55, 1.69, 1.4], [8.36, 9.44, 2.21], [4.73, 0.69, 6.93], [3.14, 4.95, 9.22], [6.94, 4.9, 7.53], [6.69, 7.87, 3.78], [5.08, 4.67, 5.77], [0.96, 6.2, 0.03], [9.17, 1.23, 5.97], [5.98, 2.7, 4.08], [6.82, 0.46, 5.41], [2.35, 2.6, 3.83], [3.76, 2.66, 5.77], [6.07, 6.7, 1.49], [0.2, 4.8, 4.57], [0.05, 9.53, 6.93], [8.83, 9.01, 4.72], [2.37, 9.9, 10.18], [8.43, 0.8, 0.17], [5.79, 6.91, 6.56], [9.0, 6.7, 3.28], [0.66, 7.1, 7.92], [4.33, 0.73, 4.21], [0.6, 3.89, 9.9], [7.3, 3.11, 9.34], [8.13, 5.15, 0.43], [0.33, 0.66, 9.08], [6.36, 9.01, 7.71], [8.68, 9.0, 8.91], [6.3, 5.43, 3.76], [4.54, 2.86, 0.11], [3.59, 6.43, 1.12], [0.31, 0.44, 1.5], [2.7, 7.75, 9.14], [2.51, 0.22, 7.88], [2.2, 2.01, 0.51], [9.64, 2.67, 8.14], [8.33, 1.45, 3.24], [2.26, 0.61, 5.56], [5.96, 1.12, 9.22], [4.31, 2.42, 2.39], [0.46, 7.22, 5.3], [8.29, 4.09, 3.4], [4.85, 8.84, 5.41], [4.42, 0.42, 1.09], [7.97, 6.07, 5.34], [2.58, 4.84, 5.16], [2.44, 0.5, 2.62], [8.53, 7.44, 7.13], [6.68, 2.58, 6.71], [0.01, 5.08, 1.95], [4.83, 3.13, 8.01], [0.43, 2.78, 2.47], [4.01, 4.63, 3.19], [6.45, 9.06, 0.44]], "Ni": [[4.53, 8.62, 2.57], [8.64, 3.01, 1.21], [6.32, 4.02, 1.78], [1.02, 2.75, 5.85], [9.18, 5.21, 8.4]]}}, "density": {"method": "The volume that VASP's r²SCAN gave after the learned potential's quench.", "known_error": "Against 31 measured amorphous metals it was 3% high on average, and its root-mean-square error in a change was 9%.", "g_per_cm3": 7.38}}